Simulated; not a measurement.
{"formula": "V2O3F3", "space_group": "P1", "property": "refractive index and optical absorption", "method": {"name": "r²SCAN+U by independent particles, moved to HSE06's gap, without excitons, local fields, phonons or spin–orbit coupling", "program": "dft", "known_error": "We have no test on magnets, and in our tests on 54 other crystals with direct gaps over 1.2 eV, it missed the refractive index measured below the gap by 3% on average."}, "notes": ["In a magnet one shift for all transitions is crude, and those within an ion's own shell, which colour many such crystals, are missing.", "The onsets share the error of HSE06's gap. In our tests on seven magnetic oxides of Ti or V, HSE06's gap was 0.9 to 2.2 eV wider than the measured one.", "The remaining notes are on the crystal's structure and ground state.", "r²SCAN+U can choose the wrong magnetic order, or give one to a crystal that really has none.", "A U can give moments to a compound with one d electron that really has none, as it does the metal SrVO₃, and VO₂, whose ions really pair."], "caution": "The crystal's structure or ground state is in some doubt; see the notes after the results.", "structure": {"cell": {"a": 5.112, "b": 5.297, "c": 8.991, "alpha": 71.49, "beta": 73.31, "gamma": 60.46}, "sites": [["V", "1a", 0, 0, 0], ["V", "1a", 0.233, 0.2343, 0.2661], ["V", "1a", 0.4582, 0.5222, 0.5121], ["V", "1a", 0.7149, 0.7778, 0.756], ["O", "1a", 0.1449, 0.205, 0.1158], ["O", "1a", 0.2767, 0.9183, 0.3959], ["O", "1a", 0.3091, 0.951, 0.8633], ["O", "1a", 0.3295, 0.3732, 0.4387], ["O", "1a", 0.6553, 0.6941, 0.6157], ["O", "1a", 0.8235, 0.8734, 0.9427], ["F", "1a", 0.16, 0.6023, 0.7008], ["F", "1a", 0.1886, 0.6685, 0.153], ["F", "1a", 0.6468, 0.1263, 0.1927], ["F", "1a", 0.7133, 0.1552, 0.6471], ["F", "1a", 0.7649, 0.409, 0.913], ["F", "1a", 0.8264, 0.4705, 0.3543]], "relaxed_in": "r²SCAN+U (U = 1 eV on V)", "starting_structure": "a calculated one from the Materials Project"}, "values": {"refractive_index_at_long_wavelengths": 2.02, "electronic_permittivity": 4.09, "refractive_index_at_589_nm": 2.13, "refractive_index_at_589_nm_by_polarisation": {"at 58° from b": 2.01, "at 56° from c": 2.14, "at 34° from c": 2.23}, "birefringence_at_long_wavelengths": 0.256, "birefringence_at_589_nm": 0.221, "abbe_number": 10, "onset_of_direct_absorption_at_1_per_μm_eV": 2.97, "onset_above_band_gap_eV": 0.02, "onset_of_direct_absorption_at_10_per_μm_eV": 3.06, "direct_absorption_at_589_nm_per_μm": 0, "efficiency_of_an_ideal_solar_cell_0.5_μm_thick_by_direct_absorption_percent": 4.9}, "ground_state": {"method": "r²SCAN+U", "program": "dft", "energy_above_hull_meV_per_atom": 17, "magnetic_order": "antiferromagnetic"}, "notes_on_the_results": {"notes": ["Every transition is moved up by 1.39 eV, which makes the least direct gap 2.96 eV, as in HSE06. That is also its band gap, to within 0.02 eV.", "The transition across r²SCAN+U's least direct gap is weak: its Kane energy 2|p|²/m is 0.04 eV, as a mean over polarisations. The first transition at that point whose mean Kane energy is 1 eV or more lies 3.05 eV higher.", "Some polarisation reaches 1 per μm at 2.96 eV, and at 4.39 eV all of them do, a spread of 1.43 eV. The first polarisation lies at 51° from b and the last at 34° from c, 85° apart.", "Up to 10 eV, the mean ε₂, smoothed by 0.1 eV, has peaks of 2.9 at 3.4 eV and 6.9 at 6.1 eV.", "Sunlight (AM1.5G) offers 2.2 mA/cm² above the band gap of 2.95 eV, of which a film 500 nm thick on a mirror, with no reflection at its front, absorbs 2.0. With only the radiative loss of a perfect absorber with that gap, a film's efficiency would be 4.9%.", "The remaining notes are on the crystal's structure and ground state.", "The crystal's relaxation moved far from the starting structure.", "Another structure of this formula, one from the Materials Project in space group P1 too but with its atoms arranged differently, lies 5 meV per atom below the crystal."]}, "run_times": {"this_property": ["HSE06 single point with band energies (32 atoms, 16 k-points, bands at 6 k-points, spin-polarised): 78 s on 16 vCPUs (AMD EPYC).", "r²SCAN+U single point with independent-particle optics (32 atoms, 112 k-points, 259 bands, k·p interpolation between the k-points, spin-polarised): 4.7 min on 16 vCPUs (AMD EPYC).", "r²SCAN+U single point with independent-particle optics (32 atoms, 112 k-points, 1 k-point for the optics, 84 empty bands, spin-polarised): 2.8 min on 16 vCPUs (AMD EPYC).", "Together these used 2.3 vCPU-hours."]}}